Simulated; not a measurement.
{"formula": "CuAuZn5", "space_group": "Imma", "property": "optical response and colour of a metal", "method": {"name": "r²SCAN", "program": "dft", "known_error": "In our tests on 21 metals, its reflectance near 633 nm missed the measured one by 4 percentage points in the median, but by 19 to 28 in copper, TiN and AuAl₂, and in an earlier test by 38 in VN."}, "notes": ["The spectrum is that of independent particles, without local fields or spin–orbit coupling. The free electrons' damping isn't calculated, but taken as 0.1 eV. The transitions between bands are smeared by 0.1 eV, and their lifetimes, which would smooth peaks and dips, are left out.", "A reflectance is a flat surface's at normal incidence, and the colour is that of its mirror reflection in daylight. They and ε are means over polarisations. The film is free-standing and has that mean ε, and the sunlight is AM1.5G. The sphere is far smaller than the wavelength, and a value for a range is a mean over photon energy.", "The lowest plasmon is taken as the first energy at which ε₁ rises through zero with an ε₂ under 2, or under 5 if that zero is sharp. The strongest peak of energy loss can lie far higher. Over 8 eV ε₁ often grazes zero, so the plasmon can be many eV wide, and another zero could have counted. Its energy hasn't been tested against measurement."], "structure": {"cell": {"a": 7.722, "b": 8.094, "c": 6.67}, "sites": [["Cu", "4a", 0, 0, 0], ["Au", "4e", 0, 0.25, 0.3092], ["Zn", "4e", 0, 0.25, 0.6964], ["Zn", "8g", 0.25, 0.005, 0.25], ["Zn", "8i", 0.2054, 0.25, 0.9899]], "relaxed_in": "r²SCAN", "starting_structure": "a calculated one from the Alexandria database"}, "values": {"unscreened_plasma_energy_of_free_electrons_eV": 6.67, "least_unscreened_plasma_energy_over_polarisations_eV": 5.79, "polarisation_of_plasmon_and_onset": "along a", "lowest_plasmon_eV": 12.42, "interband_onset_eV": null, "reflectance_percent": {"450 nm": 69, "550 nm": 71, "633 nm": 68, "650 nm": 69}, "permittivity_at_633_nm": {"ε1": -11, "ε2": 30}, "interband_ε2": {"0.5 eV": 61, "0.75 eV": 38, "1 eV": 38, "1.25 eV": 32, "1.5 eV": 35, "2 eV": 29, "3 eV": 13, "5 eV": 3.8}, "plasmonic_quality_−ε1/ε2_at_633_nm": 0.37, "colour_CIELAB": {"L*": 87, "a*": -2, "b*": 1, "C*": 2}, "sunlight_absorbed_by_an_opaque_piece_percent": 28, "daylight_through_a_10_nm_film_percent": 14, "width_of_hyperbolic_range_eV": 0.0, "absorption_of_a_small_sphere_in_water_um2_per_um3": {"400 to 700 nm": 11, "700 to 1350 nm": 3.4}, "mean_interband_ε2_from_800_to_2500_nm": 38}, "ground_state": {"method": "r²SCAN", "program": "dft", "energy_above_hull_meV_per_atom": 50, "magnetic_order": "none"}, "notes_on_the_results": {"notes": ["The free electrons' plasma energy is 6.67 eV (7.1 along a, 7.1 along b and 5.8 along c). The plasmon is given for light polarised along a, where the crystal conducts best. With the transitions between bands, the lowest plasmon lies at 12.42 eV, where that polarisation's ε₁ rises through zero and ε₂, with the free electrons' part, is 1.2.", "For light polarised along a, the ε₂ of the transitions between bands is already over 1 at 0.3 eV, the lowest energy that is looked at, so no onset is given. A clear window, in which it stays under 1 just above the plasmon, is looked for only where the plasmon lies under 5 eV.", "At 633 nm, depending on the polarisation, it reflects 73% along a, 66% along b and 66% along c, a contrast of 7 points.", "The absorption of a small sphere of it in water has no strong, clear peak between 0.5 and 5 eV, but rises to 132 μm² per μm³ by 5 eV. The sphere's plasmon needs ε₁ near −3.5 and a small ε₂.", "From 1.14 eV to 1.88 eV, ε₁ is negative for one polarisation and positive for another. But to count as hyperbolic it has to be larger in size than ε₂ in both, and no such range is 0.05 eV wide. Within that stretch it comes nearest at 1.32 eV, where ε is −27 + 41i along a, −18 + 29i along b and 10 + 36i along c."]}, "run_times": {"this_property": ["r²SCAN single point with independent-particle optics (14 atoms, 288 k-points, 144-point k-mesh for the optics, 165 bands, k·p interpolation between the k-points): 3.6 min on 4 vCPUs (Intel Xeon)."]}}